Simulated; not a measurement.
{"formula": "ScCr6Ge6", "space_group": "Amm2", "property": "altermagnetism and spin splitting", "method": {"name": "r²SCAN", "program": "dft", "known_error": "Its classing of a given order agreed with a second analysis for all 137 antiferromagnets in our tests, so it is as sure as the calculated order and structure."}, "notes": ["The remaining notes are on the crystal's structure and ground state.", "r²SCAN can give a metal moments that are too large, or that the real one lacks, and can choose the wrong order.", "r²SCAN's large moments on Cr made several metals' volumes over 5% too large in our tests."], "caution": "The crystal's structure or ground state is in some doubt; see the notes after the results.", "values": {"is_altermagnet": false, "largest_spin_moment_within_a_sphere_μB": 2.66}, "structure": {"cell": {"a": 8.24, "b": 9.247, "c": 5.19}, "sites": [["Sc", "2a", 0, 0, 0], ["Cr", "4c", 0.2519, 0, 0.4783], ["Cr", "8f", 0.2491, 0.2434, 0.261], ["Ge", "4c", 0.3419, 0, 0.9791], ["Ge", "4d", 0, 0.1608, 0.5093], ["Ge", "4e", 0.5, 0.1647, 0.5137]], "relaxed_in": "r²SCAN", "starting_structure": "a calculated one from the Materials Project"}, "ground_state": {"method": "r²SCAN", "program": "dft", "energy_above_hull_meV_per_atom": 0, "magnetic_order": "antiferromagnetic"}, "notes_on_the_results": {"notes": ["In the calculated order, spins are opposed in all of the Cr1–Cr2 pairs at 2.52 Å and in all of the Cr2–Cr2 pairs at 2.60 Å. An element's sites are numbered as they come in the structure. The real crystal's pattern can be another.", "It isn't an altermagnet, since a translation takes one spin's atoms to the other's, which makes the two spins' bands the same at every k-point. None of the orders that were searched is one.", "The remaining notes are on the crystal's structure and ground state.", "The crystal's relaxation began in space group P6/mmm with 13 atoms in the primitive cell, and didn't keep that symmetry.", "A non-collinear magnetic order, of which none was calculated, is likely to be lower."]}}